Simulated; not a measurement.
{"formula": "Y2IrCu", "space_group": "P2_1/m", "property": "plasma frequency and Fermi velocity", "method": {"name": "r²SCAN", "program": "The DFT code and BoltzTraP2 26.3.1", "known_error": "In our tests on 28 metals, its plasma frequencies missed the measured ones by 13% in the median and were mostly too high, most of all in the magnets Fe and FeSn, at 1.7 and 2.6 times the measured."}, "notes": ["BoltzTraP2 interpolated the bands from 2478 irreducible k-points. The sums over the Fermi surface are at 300 K, without spin–orbit coupling. The plasma frequency is Drude's, unscreened. All electrons are taken to have one mean free path λ, which isn't calculated. Correlations that make electrons heavier are left out."], "caution": "The crystal's structure or ground state is in some doubt; see the notes after the results.", "values": {"plasma_frequency_eV": 3.54, "rms_fermi_velocity_1e5_m_per_s": 3.64, "resistivity_times_mean_free_path_1e-16_ohm_m2": 15.6, "lowest_plasma_frequency_eV": 2.86, "highest_plasma_frequency_eV": 4.04, "resistivity_times_mean_free_path_along_best_axis_1e-16_ohm_m2": 12.3, "resistivity_times_mean_free_path_along_worst_axis_1e-16_ohm_m2": 24.6}, "structure": {"cell": {"a": 5.594, "b": 4.244, "c": 7.728, "beta": 110.58}, "sites": [["Y", "2e", 0.2159, 0.25, 0.4372], ["Y", "2e", 0.2256, 0.25, 0.9239], ["Ir", "2e", 0.6461, 0.25, 0.2841], ["Cu", "2e", 0.6518, 0.25, 0.7887]], "relaxed_in": "r²SCAN", "starting_structure": "a calculated one from the Alexandria database"}, "ground_state": {"method": "r²SCAN", "program": "dft", "energy_above_hull_meV_per_atom": 0, "magnetic_order": "none"}, "notes_on_the_results": {"notes": ["The plasma frequency is 4.04 eV along b, 3.61 at 11° from c and 2.86 at 11° from the normal to the bc plane, with a root mean square of 3.54. On their own k-mesh, these sums have 0.78 states per eV and atom at the Fermi level.", "The resistivity times λ is 12.3 × 10⁻¹⁶ Ω m² along b, 14.1 at 13° from c and 24.6 at 13° from the normal to the bc plane, with a harmonic mean of 15.6.", "The remaining notes are on the crystal's structure and ground state.", "Learned potentials relaxed some other structures of this formula and put them higher, and DFT didn't calculate them, so one may still be lower."]}, "run_times": {"this_property": ["r²SCAN single point with band energies, 8 runs (8 atoms, 270 k-points): from 9 s (bands at 144 k-points) to 29 s (bands at 888 k-points) on 16 vCPUs (AMD EPYC), summing to 2.6 min.", "BoltzTraP2, band interpolation and Boltzmann transport, 4 runs (8 atoms, 5 bands): from 4 s (144 irreducible k-points) to 34 s (2,478 irreducible k-points) on 4 vCPUs (AMD EPYC), summing to 49 s.", "Together these used 45 vCPU-minutes."]}}